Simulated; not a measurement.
{"material": "amorphous Si₉₀Al₁₀ oxynitride with 90% N", "nominal_atomic_percent": {"Al": 4.26, "N": 51.62, "O": 5.74, "Si": 38.38}, "how_its_cells_were_made": "The learned potential PET-MAD-S 1.6 cooled 6 melts of about 101 atoms (starting temperature 3700 to 4300 K) at 81 to 94 K/ps, with its pressure corrected to DFT's, to 45% of their starting temperature, and then to 300 K in a few ps. VASP, in r²SCAN+rVV10 without spin, then relaxed each glass's atoms and volume at 0 K. Springs kept the hot anions from pairing. So fast a quench leaves more disorder than a real glass has, and the composition may really crystallise or unmix.", "cell": "Number 6 of 6. One cell's values scatter about the glass's.", "atoms_in_the_cell": {"Al": 5, "N": 53, "O": 6, "Si": 39}, "structure": {"method": "A learned potential's quench, last relaxed in r²SCAN+rVV10 by our DFT code.", "cubic_cell_side_angstrom": 10.503, "positions_angstrom": {"Al": [[8.47, 1.11, 6.07], [4.49, 6.2, 5.18], [6.98, 8.76, 6.07], [8.27, 8.16, 8.7], [0.82, 4.37, 3.96]], "N": [[6.58, 6.55, 1.57], [2.57, 3.49, 3.15], [3.29, 3.98, 0.23], [5.33, 1.27, 1.36], [0.24, 3.61, 5.55], [5.95, 8.3, 10.47], [6.13, 2.99, 9.54], [10.09, 7.43, 8.84], [0.77, 6.19, 3.83], [10.07, 6.05, 6.42], [3.89, 6.06, 2.32], [5.34, 0.38, 9.24], [3.35, 7.46, 4.62], [2.06, 8.09, 2.24], [0.77, 1.54, 3.78], [3.69, 3.91, 8.34], [4.79, 8.93, 2.46], [5.99, 6.21, 4.1], [4.76, 0.91, 6.68], [10.36, 0.76, 6.3], [7.68, 1.17, 0.03], [0.6, 8.44, 5.47], [6.59, 9.28, 7.82], [7.27, 6.97, 6.27], [9.93, 3.86, 2.82], [9.74, 9.78, 3.69], [7.25, 6.62, 8.92], [8.83, 3.83, 7.79], [9.46, 0.94, 1.63], [2.08, 1.9, 6.49], [2.05, 7.21, 7.1], [6.25, 4.38, 7.27], [2.15, 0.11, 8.19], [4.89, 1.7, 4.02], [0.83, 4.81, 8.69], [1.27, 5.3, 1.37], [10.02, 7.68, 1.54], [3.51, 9.81, 0.3], [2.64, 0.42, 2.26], [3.14, 9.91, 5.54], [4.04, 4.35, 5.4], [7.51, 2.9, 2.27], [8.88, 9.27, 10.04], [1.21, 9.16, 10.35], [8.77, 7.32, 4.12], [9.48, 3.57, 0.11], [3.88, 8.61, 8.54], [4.7, 6.28, 7.14], [8.22, 4.59, 4.91], [8.63, 1.8, 4.38], [7.67, 9.23, 2.01], [5.18, 3.88, 2.76], [7.32, 1.61, 7.37]], "O": [[6.03, 9.73, 4.97], [2.87, 6.28, 9.36], [0.23, 2.12, 8.75], [1.16, 2.58, 1.22], [5.29, 5.45, 10.07], [8.52, 9.71, 6.05]], "Si": [[9.42, 4.47, 6.22], [3.56, 7.69, 2.94], [0.86, 6.81, 2.22], [8.55, 2.3, 0.97], [2.9, 4.73, 1.74], [7.55, 6.22, 4.75], [1.86, 1.92, 2.54], [0.53, 6.46, 7.81], [10.08, 3.63, 8.97], [2.33, 8.32, 5.66], [6.06, 1.45, 10.3], [2.63, 9.52, 9.39], [6.35, 6.62, 10.35], [2.08, 9.5, 1.29], [8.52, 3.38, 3.65], [0.79, 2.03, 5.4], [7.18, 3.19, 8.03], [10.24, 8.29, 10.33], [3.11, 0.56, 6.81], [6.07, 0.51, 7.69], [4.22, 10.48, 1.66], [9.01, 8.45, 2.81], [9.71, 0.92, 3.3], [3.43, 7.07, 8.05], [10.31, 6.96, 4.97], [2.45, 4.68, 9.31], [5.54, 5.59, 2.6], [10.05, 9.71, 5.37], [4.12, 3.34, 4.06], [4.54, 4.44, 7.0], [0.16, 3.92, 1.32], [4.73, 3.98, 9.74], [6.49, 6.1, 7.5], [4.76, 0.22, 5.07], [6.24, 8.32, 1.67], [5.39, 9.16, 9.15], [5.9, 2.33, 2.61], [8.4, 10.3, 0.77], [0.97, 1.21, 7.67]]}}, "density": {"method": "The volume that VASP's r²SCAN+rVV10 gave after the learned potential's quench.", "known_error": "It was 4% from the measured density (root mean square) in 45 oxide glasses and dense films.", "g_per_cm3": 2.96}, "thermal_conductivity": {"method": "Calculated by the harmonic theory of Allen and Feldman, in r²SCAN+rVV10 without spin, by our plane-wave PAW DFT code. That relaxed the cell's atoms again at its volume, to 0.003 eV/Å, and found its force constants by perturbation theory, at 500 eV and Γ. They were interpolated to 4×4×4 wavevectors, with the long-ranged forces of the Born charges. A mode's diffusivity sums its couplings to the others by the heat flux, and we gave that sum's delta function a Gaussian's standard deviation of 1.8 meV, which is four spacings of the lower half of the modes. The modes have Bose–Einstein statistics, and the structure is frozen at every temperature. Anharmonicity, the long free paths of sound waves, any electrons' heat and a film's interfaces are left out.", "known_error": "It usually reads low, and it failed its check on films. For about 55 bulk oxide glasses at room temperature, it gave a median 0.8 of the measured value, and 0.65 to 1.1 for eight in ten. About a quarter of those were measured as diffusivities, which we multiplied by our own heat capacities. For 19 oxide and nitride films the median was 0.8 too, but that range was 0.5 to 1.6, and it predicted the changes between one laboratory's films no better than assuming none. In–Zn and In–Ga–Zn oxides read 0.45 to 0.75, and no oxide of Hf or Zr could be checked. Other temperatures are nearly unchecked, and the cold values can be much lower still, as Si₃N₄'s was at 100 K.", "cautions": ["Some of these results are doubtful; see the notes after them."], "at_300_k_w_per_m_k": 1.4, "along_x_y_and_z_at_300_k_w_per_m_k": [1.39, 1.44, 1.38], "by_temperature_w_per_m_k": {"100 K": 0.509, "150 K": 0.826, "200 K": 1.07, "250 K": 1.26, "300 K": 1.4, "400 K": 1.6, "500 K": 1.71, "600 K": 1.79}, "notes_on_the_results": {"cautions": ["In this cell, halving or doubling the Gaussian changes the value at 100 K by 22%."]}}, "dielectric_response": {"method": "Perturbation theory in r²SCAN+rVV10 by our DFT code, on a shifted 2×2×2 mesh, with the ions' part from the harmonic modes at Γ. One soft mode can dominate that part in a cell.", "known_error": "These weren't themselves checked against measurements. In 356 oxide cells both constants were a median 2% above those of a method in VASP, whose static constant erred by about 25% against measured oxides. That one was 1.6 to 1.8 times too high for five of nine films with much La or Zr, and only 0.4 to 0.6 of the four highest measured constants, those of Nb₂O₅, SrTa₂O₆, LaLuO₃ and a bismuth borate.", "electronic_dielectric_constant": 3.9, "static_dielectric_constant": 7.82, "mean_born_charges_e": {"Al": 2.8, "N": -2.42, "O": -2.0, "Si": 3.24}}, "run_times": ["r²SCAN+rVV10 relaxation, perturbation theory with a field and Allen–Feldman sums in our DFT code (103 atoms): 320 s on 16 vCPUs (AMD EPYC)."]}